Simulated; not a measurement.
{"series": "dissociative adsorption, as the crystal changes (reaction: SnH₄(g) → SnH₃* + H*; face: (110); cover of the other sites: H; site: two bonded surface atoms)", "what_changes": "the crystal", "about": "These values are gathered from the members' own records, and the series may have further members that aren't given here. A pair of members is compared in the methods that have both. The methods disagree on it if two put it in opposite orders, each by more than any stated margin, and it's otherwise too close to tell if one is within that margin. Signs are counted likewise. A percentage is null where the mean size is within the margin. Agreement between methods doesn't show that they're right.", "quantities": [{"quantity": "the barrier from the lowest earlier minimum on the surface to the saddle, in eV", "methods_and_checks": ["Plane-wave PAW DFT on slabs in the DFT code, with no zero-point terms. A learned potential proposed the structures, r²SCAN+rVV10 converged them, and any other method is a single point on those. This sort of step missed our check against measurements. Against 3 measured activation energies of hydrides' and HCl's sticking on Si(001) and Ge(001), with zero-point terms added and the lowest of our mechanisms for each, r²SCAN+rVV10 was off by 0.33 eV on average (98% of their mean size), and too low in each. On the same structures the error was 0.26 eV (77%) in HSE06-D3(BJ), 0.21 eV (62%) in rev-vdW-DF2, 0.19 eV (57%) in RPBE. An apparent activation energy of sticking is only a rough measure of the saddle's energy from the gas. RPBE has no dispersion term, so can put a state that dispersion binds, as it does a large adsorbed molecule, far too high. The methods' agreement is therefore also counted without it. A value “on a cluster” is a hybrid's on the slab, corrected to the named method on a cluster that is cut from it, and so isn't independent of that hybrid's."], "members": [{"member": "Ge, at two bonded surface atoms (bare Ge and bare Ge)", "r²SCAN+rVV10": 0.32, "CCSD(T) on a cluster": 0.4, "HSE06-D3(BJ)": 0.36, "rev-vdW-DF2": 0.44, "RPBE": 0.4, "ωB97M-V on a cluster": 0.45}, {"member": "Si, at two bonded surface atoms (bare Si and bare Si)", "r²SCAN+rVV10": 0.09, "CCSD(T) on a cluster": 0.14, "HSE06-D3(BJ)": 0.09, "rev-vdW-DF2": 0.13, "RPBE": 0.08, "ωB97M-V on a cluster": 0.15}], "agreement": {"margin": 0.03, "all methods but CCSD(T) on a cluster and RPBE and ωB97M-V on a cluster": {"on_each_member's_sign": {"agree": 2, "disagree": 0}, "on_each_pair's_order": {"agree": 1, "disagree": 0}}, "all methods": {"on_each_member's_sign": {"agree": 2, "disagree": 0}, "on_each_pair's_order": {"agree": 1, "disagree": 0}}, "HSE06-D3(BJ) against r²SCAN+rVV10": {"on_each_member's_sign": {"agree": 2, "disagree": 0}, "on_each_pair's_order": {"agree": 1, "disagree": 0}, "mean_difference": 0.02, "mean_absolute_difference_as_percent_of_the_mean_size": 9.8, "mean_absolute_difference_in_changes_between_members_as_percent_of_their_mean_size": 17.4}, "rev-vdW-DF2 against r²SCAN+rVV10": {"on_each_member's_sign": {"agree": 2, "disagree": 0}, "on_each_pair's_order": {"agree": 1, "disagree": 0}, "mean_difference": 0.08, "mean_absolute_difference_as_percent_of_the_mean_size": 39.0, "mean_absolute_difference_in_changes_between_members_as_percent_of_their_mean_size": 34.8}, "CCSD(T) on a cluster against r²SCAN+rVV10": {"on_each_member's_sign": {"agree": 2, "disagree": 0}, "on_each_pair's_order": {"agree": 1, "disagree": 0}, "mean_difference": 0.065, "mean_absolute_difference_as_percent_of_the_mean_size": 31.7, "mean_absolute_difference_in_changes_between_members_as_percent_of_their_mean_size": 13.0}, "RPBE against r²SCAN+rVV10": {"on_each_member's_sign": {"agree": 2, "disagree": 0}, "on_each_pair's_order": {"agree": 1, "disagree": 0}, "mean_difference": 0.035, "mean_absolute_difference_as_percent_of_the_mean_size": 22.0, "mean_absolute_difference_in_changes_between_members_as_percent_of_their_mean_size": 39.1}, "ωB97M-V on a cluster against r²SCAN+rVV10": {"on_each_member's_sign": {"agree": 2, "disagree": 0}, "on_each_pair's_order": {"agree": 1, "disagree": 0}, "mean_difference": 0.095, "mean_absolute_difference_as_percent_of_the_mean_size": 46.3, "mean_absolute_difference_in_changes_between_members_as_percent_of_their_mean_size": 30.4}}}, {"quantity": "the largest rise on the whole way from the reactants to the products, any desorption included, in eV", "methods_and_checks": ["Plane-wave PAW DFT on slabs in the DFT code, with no zero-point terms. A learned potential proposed the structures, r²SCAN+rVV10 converged them, and any other method is a single point on those. This sort of step missed our check against measurements. Against 3 measured activation energies of hydrides' and HCl's sticking on Si(001) and Ge(001), with zero-point terms added and the lowest of our mechanisms for each, r²SCAN+rVV10 was off by 0.33 eV on average (98% of their mean size), and too low in each. On the same structures the error was 0.26 eV (77%) in HSE06-D3(BJ), 0.21 eV (62%) in rev-vdW-DF2, 0.19 eV (57%) in RPBE. An apparent activation energy of sticking is only a rough measure of the saddle's energy from the gas. RPBE has no dispersion term, so can put a state that dispersion binds, as it does a large adsorbed molecule, far too high. The methods' agreement is therefore also counted without it. A value “on a cluster” is a hybrid's on the slab, corrected to the named method on a cluster that is cut from it, and so isn't independent of that hybrid's."], "members": [{"member": "Ge, at two bonded surface atoms (bare Ge and bare Ge)", "r²SCAN+rVV10": 0.32, "CCSD(T) on a cluster": 0.4, "HSE06-D3(BJ)": 0.36, "rev-vdW-DF2": 0.44, "RPBE": 0.52, "ωB97M-V on a cluster": 0.45}, {"member": "Si, at two bonded surface atoms (bare Si and bare Si)", "r²SCAN+rVV10": 0.09, "CCSD(T) on a cluster": 0.14, "HSE06-D3(BJ)": 0.09, "rev-vdW-DF2": 0.13, "RPBE": 0.08, "ωB97M-V on a cluster": 0.15}], "agreement": {"margin": 0.03, "all methods but CCSD(T) on a cluster and RPBE and ωB97M-V on a cluster": {"on_each_member's_sign": {"agree": 2, "disagree": 0}, "on_each_pair's_order": {"agree": 1, "disagree": 0}}, "all methods": {"on_each_member's_sign": {"agree": 2, "disagree": 0}, "on_each_pair's_order": {"agree": 1, "disagree": 0}}, "HSE06-D3(BJ) against r²SCAN+rVV10": {"on_each_member's_sign": {"agree": 2, "disagree": 0}, "on_each_pair's_order": {"agree": 1, "disagree": 0}, "mean_difference": 0.02, "mean_absolute_difference_as_percent_of_the_mean_size": 9.8, "mean_absolute_difference_in_changes_between_members_as_percent_of_their_mean_size": 17.4}, "rev-vdW-DF2 against r²SCAN+rVV10": {"on_each_member's_sign": {"agree": 2, "disagree": 0}, "on_each_pair's_order": {"agree": 1, "disagree": 0}, "mean_difference": 0.08, "mean_absolute_difference_as_percent_of_the_mean_size": 39.0, "mean_absolute_difference_in_changes_between_members_as_percent_of_their_mean_size": 34.8}, "CCSD(T) on a cluster against r²SCAN+rVV10": {"on_each_member's_sign": {"agree": 2, "disagree": 0}, "on_each_pair's_order": {"agree": 1, "disagree": 0}, "mean_difference": 0.065, "mean_absolute_difference_as_percent_of_the_mean_size": 31.7, "mean_absolute_difference_in_changes_between_members_as_percent_of_their_mean_size": 13.0}, "RPBE against r²SCAN+rVV10": {"on_each_member's_sign": {"agree": 2, "disagree": 0}, "on_each_pair's_order": {"agree": 1, "disagree": 0}, "mean_difference": 0.095, "mean_absolute_difference_as_percent_of_the_mean_size": 51.2, "mean_absolute_difference_in_changes_between_members_as_percent_of_their_mean_size": 91.3}, "ωB97M-V on a cluster against r²SCAN+rVV10": {"on_each_member's_sign": {"agree": 2, "disagree": 0}, "on_each_pair's_order": {"agree": 1, "disagree": 0}, "mean_difference": 0.095, "mean_absolute_difference_as_percent_of_the_mean_size": 46.3, "mean_absolute_difference_in_changes_between_members_as_percent_of_their_mean_size": 30.4}}}, {"quantity": "the saddle's energy from the gas, in eV", "methods_and_checks": ["Plane-wave PAW DFT on slabs in the DFT code, with no zero-point terms. A learned potential proposed the structures, r²SCAN+rVV10 converged them, and any other method is a single point on those. This sort of step missed our check against measurements. Against 3 measured activation energies of hydrides' and HCl's sticking on Si(001) and Ge(001), with zero-point terms added and the lowest of our mechanisms for each, r²SCAN+rVV10 was off by 0.33 eV on average (98% of their mean size), and too low in each. On the same structures the error was 0.26 eV (77%) in HSE06-D3(BJ), 0.21 eV (62%) in rev-vdW-DF2, 0.19 eV (57%) in RPBE. An apparent activation energy of sticking is only a rough measure of the saddle's energy from the gas. RPBE has no dispersion term, so can put a state that dispersion binds, as it does a large adsorbed molecule, far too high. The methods' agreement is therefore also counted without it. A value “on a cluster” is a hybrid's on the slab, corrected to the named method on a cluster that is cut from it, and so isn't independent of that hybrid's."], "members": [{"member": "Ge, at two bonded surface atoms (bare Ge and bare Ge)", "r²SCAN+rVV10": -0.16, "CCSD(T) on a cluster": -0.12, "HSE06-D3(BJ)": -0.23, "rev-vdW-DF2": 0.07, "RPBE": 0.52, "ωB97M-V on a cluster": -0.08}, {"member": "Si, at two bonded surface atoms (bare Si and bare Si)", "r²SCAN+rVV10": -0.52, "CCSD(T) on a cluster": -0.46, "HSE06-D3(BJ)": -0.63, "rev-vdW-DF2": -0.4, "RPBE": 0.05, "ωB97M-V on a cluster": -0.49}], "agreement": {"margin": 0.03, "all methods but CCSD(T) on a cluster and RPBE and ωB97M-V on a cluster": {"on_each_member's_sign": {"agree": 1, "disagree": 1}, "on_each_pair's_order": {"agree": 1, "disagree": 0}}, "all methods": {"on_each_member's_sign": {"agree": 0, "disagree": 2}, "on_each_pair's_order": {"agree": 1, "disagree": 0}}, "HSE06-D3(BJ) against r²SCAN+rVV10": {"on_each_member's_sign": {"agree": 2, "disagree": 0}, "on_each_pair's_order": {"agree": 1, "disagree": 0}, "mean_difference": -0.09, "mean_absolute_difference_as_percent_of_the_mean_size": 26.5, "mean_absolute_difference_in_changes_between_members_as_percent_of_their_mean_size": 11.1}, "rev-vdW-DF2 against r²SCAN+rVV10": {"on_each_member's_sign": {"agree": 1, "disagree": 1}, "on_each_pair's_order": {"agree": 1, "disagree": 0}, "mean_difference": 0.175, "mean_absolute_difference_as_percent_of_the_mean_size": 51.5, "mean_absolute_difference_in_changes_between_members_as_percent_of_their_mean_size": 30.6}, "CCSD(T) on a cluster against r²SCAN+rVV10": {"on_each_member's_sign": {"agree": 2, "disagree": 0}, "on_each_pair's_order": {"agree": 1, "disagree": 0}, "mean_difference": 0.05, "mean_absolute_difference_as_percent_of_the_mean_size": 14.7, "mean_absolute_difference_in_changes_between_members_as_percent_of_their_mean_size": 5.6}, "RPBE against r²SCAN+rVV10": {"on_each_member's_sign": {"agree": 0, "disagree": 2}, "on_each_pair's_order": {"agree": 1, "disagree": 0}, "mean_difference": 0.625, "mean_absolute_difference_as_percent_of_the_mean_size": 183.8, "mean_absolute_difference_in_changes_between_members_as_percent_of_their_mean_size": 30.6}, "ωB97M-V on a cluster against r²SCAN+rVV10": {"on_each_member's_sign": {"agree": 2, "disagree": 0}, "on_each_pair's_order": {"agree": 1, "disagree": 0}, "mean_difference": 0.055, "mean_absolute_difference_as_percent_of_the_mean_size": 16.2, "mean_absolute_difference_in_changes_between_members_as_percent_of_their_mean_size": 13.9}}}, {"quantity": "the adsorption energy, in eV", "methods_and_checks": ["Plane-wave PAW DFT on slabs in the DFT code, with no zero-point terms. A learned potential proposed the structures, r²SCAN+rVV10 converged them, and any other method is a single point on those. This sort of step missed our check against measurements. Against 3 measured activation energies of hydrides' and HCl's sticking on Si(001) and Ge(001), with zero-point terms added and the lowest of our mechanisms for each, r²SCAN+rVV10 was off by 0.33 eV on average (98% of their mean size), and too low in each. On the same structures the error was 0.26 eV (77%) in HSE06-D3(BJ), 0.21 eV (62%) in rev-vdW-DF2, 0.19 eV (57%) in RPBE. An apparent activation energy of sticking is only a rough measure of the saddle's energy from the gas. RPBE has no dispersion term, so can put a state that dispersion binds, as it does a large adsorbed molecule, far too high. The methods' agreement is therefore also counted without it. A value “on a cluster” is a hybrid's on the slab, corrected to the named method on a cluster that is cut from it, and so isn't independent of that hybrid's."], "members": [{"member": "Ge, at two bonded surface atoms (bare Ge and bare Ge)", "r²SCAN+rVV10": -0.48, "CCSD(T) on a cluster": -0.51, "HSE06-D3(BJ)": -0.6, "rev-vdW-DF2": -0.37, "RPBE": 0.11, "ωB97M-V on a cluster": -0.53}, {"member": "Si, at two bonded surface atoms (bare Si and bare Si)", "r²SCAN+rVV10": -0.61, "CCSD(T) on a cluster": -0.6, "HSE06-D3(BJ)": -0.72, "rev-vdW-DF2": -0.53, "RPBE": -0.02, "ωB97M-V on a cluster": -0.64}], "agreement": {"margin": 0.03, "all methods but CCSD(T) on a cluster and RPBE and ωB97M-V on a cluster": {"on_each_member's_sign": {"agree": 2, "disagree": 0}, "on_each_pair's_order": {"agree": 1, "disagree": 0}}, "all methods": {"on_each_member's_sign": {"agree": 0, "disagree": 1, "too_close_to_tell": 1}, "on_each_pair's_order": {"agree": 1, "disagree": 0}}, "HSE06-D3(BJ) against r²SCAN+rVV10": {"on_each_member's_sign": {"agree": 2, "disagree": 0}, "on_each_pair's_order": {"agree": 1, "disagree": 0}, "mean_difference": -0.115, "mean_absolute_difference_as_percent_of_the_mean_size": 21.1, "mean_absolute_difference_in_changes_between_members_as_percent_of_their_mean_size": 7.7}, "rev-vdW-DF2 against r²SCAN+rVV10": {"on_each_member's_sign": {"agree": 2, "disagree": 0}, "on_each_pair's_order": {"agree": 1, "disagree": 0}, "mean_difference": 0.095, "mean_absolute_difference_as_percent_of_the_mean_size": 17.4, "mean_absolute_difference_in_changes_between_members_as_percent_of_their_mean_size": 23.1}, "CCSD(T) on a cluster against r²SCAN+rVV10": {"on_each_member's_sign": {"agree": 2, "disagree": 0}, "on_each_pair's_order": {"agree": 1, "disagree": 0}, "mean_difference": -0.01, "mean_absolute_difference_as_percent_of_the_mean_size": 3.7, "mean_absolute_difference_in_changes_between_members_as_percent_of_their_mean_size": 30.8}, "RPBE against r²SCAN+rVV10": {"on_each_member's_sign": {"agree": 0, "disagree": 1, "too_close_to_tell": 1}, "on_each_pair's_order": {"agree": 1, "disagree": 0}, "mean_difference": 0.59, "mean_absolute_difference_as_percent_of_the_mean_size": 108.3, "mean_absolute_difference_in_changes_between_members_as_percent_of_their_mean_size": 0.0}, "ωB97M-V on a cluster against r²SCAN+rVV10": {"on_each_member's_sign": {"agree": 2, "disagree": 0}, "on_each_pair's_order": {"agree": 1, "disagree": 0}, "mean_difference": -0.04, "mean_absolute_difference_as_percent_of_the_mean_size": 7.3, "mean_absolute_difference_in_changes_between_members_as_percent_of_their_mean_size": 15.4}}}, {"quantity": "the reaction energy, in eV", "methods_and_checks": ["Plane-wave PAW DFT on slabs in the DFT code, with no zero-point terms. A learned potential proposed the structures, r²SCAN+rVV10 converged them, and any other method is a single point on those. This sort of step missed our check against measurements. Against 3 measured activation energies of hydrides' and HCl's sticking on Si(001) and Ge(001), with zero-point terms added and the lowest of our mechanisms for each, r²SCAN+rVV10 was off by 0.33 eV on average (98% of their mean size), and too low in each. On the same structures the error was 0.26 eV (77%) in HSE06-D3(BJ), 0.21 eV (62%) in rev-vdW-DF2, 0.19 eV (57%) in RPBE. An apparent activation energy of sticking is only a rough measure of the saddle's energy from the gas. RPBE has no dispersion term, so can put a state that dispersion binds, as it does a large adsorbed molecule, far too high. The methods' agreement is therefore also counted without it. A value “on a cluster” is a hybrid's on the slab, corrected to the named method on a cluster that is cut from it, and so isn't independent of that hybrid's."], "members": [{"member": "Ge, at two bonded surface atoms (bare Ge and bare Ge)", "r²SCAN+rVV10": -2.0, "CCSD(T) on a cluster": -2.16, "HSE06-D3(BJ)": -2.16, "rev-vdW-DF2": -1.57, "RPBE": -1.08, "ωB97M-V on a cluster": -2.12}, {"member": "Si, at two bonded surface atoms (bare Si and bare Si)", "r²SCAN+rVV10": -2.7, "CCSD(T) on a cluster": -2.77, "HSE06-D3(BJ)": -2.8, "rev-vdW-DF2": -2.45, "RPBE": -1.94, "ωB97M-V on a cluster": -2.75}], "agreement": {"margin": 0.03, "all methods but CCSD(T) on a cluster and RPBE and ωB97M-V on a cluster": {"on_each_member's_sign": {"agree": 2, "disagree": 0}, "on_each_pair's_order": {"agree": 1, "disagree": 0}}, "all methods": {"on_each_member's_sign": {"agree": 2, "disagree": 0}, "on_each_pair's_order": {"agree": 1, "disagree": 0}}, "HSE06-D3(BJ) against r²SCAN+rVV10": {"on_each_member's_sign": {"agree": 2, "disagree": 0}, "on_each_pair's_order": {"agree": 1, "disagree": 0}, "mean_difference": -0.13, "mean_absolute_difference_as_percent_of_the_mean_size": 5.5, "mean_absolute_difference_in_changes_between_members_as_percent_of_their_mean_size": 8.6}, "rev-vdW-DF2 against r²SCAN+rVV10": {"on_each_member's_sign": {"agree": 2, "disagree": 0}, "on_each_pair's_order": {"agree": 1, "disagree": 0}, "mean_difference": 0.34, "mean_absolute_difference_as_percent_of_the_mean_size": 14.5, "mean_absolute_difference_in_changes_between_members_as_percent_of_their_mean_size": 25.7}, "CCSD(T) on a cluster against r²SCAN+rVV10": {"on_each_member's_sign": {"agree": 2, "disagree": 0}, "on_each_pair's_order": {"agree": 1, "disagree": 0}, "mean_difference": -0.115, "mean_absolute_difference_as_percent_of_the_mean_size": 4.9, "mean_absolute_difference_in_changes_between_members_as_percent_of_their_mean_size": 12.9}, "RPBE against r²SCAN+rVV10": {"on_each_member's_sign": {"agree": 2, "disagree": 0}, "on_each_pair's_order": {"agree": 1, "disagree": 0}, "mean_difference": 0.84, "mean_absolute_difference_as_percent_of_the_mean_size": 35.7, "mean_absolute_difference_in_changes_between_members_as_percent_of_their_mean_size": 22.9}, "ωB97M-V on a cluster against r²SCAN+rVV10": {"on_each_member's_sign": {"agree": 2, "disagree": 0}, "on_each_pair's_order": {"agree": 1, "disagree": 0}, "mean_difference": -0.085, "mean_absolute_difference_as_percent_of_the_mean_size": 3.6, "mean_absolute_difference_in_changes_between_members_as_percent_of_their_mean_size": 10.0}}}]}